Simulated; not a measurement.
{"formula": "Ba3Sr4Ca", "space_group": "Immm", "property": "magnetic ground state among collinear orders", "method": {"name": "r²SCAN", "program": "dft", "known_error": "On metals with no moment on V to Ni or in an f shell in our tests, it told rightly whether a magnet has a net moment or is an antiferromagnet in 4 of 7, gave moments to 7 of 18 that have no magnetic order, and made weak magnets' moments several times too large. Its competing phases and elements may have used any of our builds. Put on one zero, their energies agreed within 0.13 meV per atom in nine of ten, but about one magnetic run in fifty ended in another state."}, "notes": ["The polarisation is averaged over about 0.1 eV."], "caution": "Some of these results are doubtful; see the notes after them.", "values": {"magnetic_order": "ferromagnetic", "kind_of_order_is_decided_in_this_method": false, "net_moment_μB_per_formula_unit": 0.3, "magnetisation_T": 0.007, "spin_polarisation_at_fermi_level_percent": 14, "list_of_orders": [{"order": "parallel spins", "energy_meV_per_magnetic_atom": 0}, {"order": "no moments", "energy_meV_per_magnetic_atom": 57}]}, "structure": {"cell": {"a": 4.885, "b": 6.902, "c": 27.792}, "sites": [["Ba", "2a", 0, 0, 0], ["Ba", "4j", 0.5, 0, 0.3787], ["Sr", "4i", 0, 0, 0.2508], ["Sr", "4j", 0.5, 0, 0.128], ["Ca", "2c", 0.5, 0.5, 0]], "relaxed_in": "r²SCAN", "starting_structure": "a calculated one from the Alexandria database"}, "ground_state": {"method": "r²SCAN", "program": "dft", "energy_above_hull_meV_per_atom": 6}, "notes_on_the_results": {"notes": ["By their coarse meshes of k-points, the list's energies can be several meV off.", "The magnetic order is undecided, since no order with opposed spins was tried. The values are for parallel spins. The moment lies between the atoms. DFT often gives a metal weak moments that the real one lacks, so this one's may not be real.", "This is the lowest state found from two collinear starts. The list's distances and energies, per magnetic atom, are from rougher runs with fewer k-points, on the structure relaxed from parallel spins. With the two compared states relaxed and with the full k-points, the best other state lies 55 meV per magnetic atom higher. The atoms that count as magnetic here are 2/3 of the Ba, half of the Sr and all of the Ca."]}}